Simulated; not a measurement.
{"formula": "MgMnGa2", "space_group": "P4/mmm", "property": "magnetocrystalline anisotropy and orbital moments", "method": {"name": "r²SCAN with spin–orbit coupling, in the projected form, by second variation, summed by tetrahedra", "program": "dft", "known_error": "On 20 ferromagnetic metals in our tests, given their measured structures and orders, it had the measured easy direction for 16 and the anisotropy constant within a factor of two for 10, but another order can reverse its sign. r²SCAN has no unique form for spins that can tilt. On 60 random magnets with small cells, in the DFT code but with smearing, older PAW data and coarser k-meshes, the spin–orbit part in its multicollinear form, which we trust less, differed from the projected form's by a median of 21%, and had the other sign for 6. In the projected form, second variation came within 10% of self-consistent runs for 56 of the 58 of those that had both."}, "notes": ["The anisotropy is for 0 K, and includes the dipolar energy. We haven't tested the orbital moments against measurements.", "The remaining notes are on the crystal's structure and ground state.", "r²SCAN can give a metal moments that are too large, or that the real one lacks, and can choose the wrong order."], "values": {"anisotropy_constant_MJ_per_m3": 0.051, "anisotropy_energy_meV_per_magnetic_atom": 0.02, "easy_axis": "c", "direction_is_clear_of_the_k_point_error": true, "orbital_moments_μB": {"spins along c": {"Mn": 0.019}, "spins along a": {"Mn": 0.015}}}, "structure": {"cell": {"a": 4.087, "c": 3.878}, "sites": [["Mg", "1a", 0, 0, 0], ["Mn", "1c", 0.5, 0.5, 0], ["Ga", "2e", 0, 0.5, 0.5]], "relaxed_in": "r²SCAN", "starting_structure": "a calculated one from the Alexandria database"}, "ground_state": {"method": "r²SCAN", "program": "dft", "energy_above_hull_meV_per_atom": 51, "magnetic_order": "antiferromagnetic"}, "notes_on_the_results": {"notes": ["In the calculated order, spins are opposed in all of the Mn–Mn pairs at 3.88 Å and in all at 4.09 Å. The real crystal's pattern can be another.", "Spin–orbit coupling is added to the collinear state by second variation. In r²SCAN the spin moments within atomic spheres are Mn ±3.81 μB.", "The easy axis is c. Spins at right angles to it, along a, cost 0.0205 meV per magnetic atom more, so K = 0.051 MJ/m³, to within about 0.008 from the k-points and how they are summed.", "In meV per magnetic atom, the energy along a less that along c is made of +0.0260 from spin–orbit coupling in second variation with smearing, +0.0011 from removing the smearing and −0.0066 from the dipolar fields between the atoms (without a sample's shape). Half the change in each element's spin–orbit energy is Mg −0.0008, Mn +0.0428, Ga −0.0160. That splits what two elements cause together equally between them, and would add up to the first part if second order were exact.", "Orbital moments are means over a site's atoms, projected on orthogonalised (Löwdin) atomic orbitals, in second variation, and positive where parallel to the atom's spin.", "The dipolar part is summed over the spin density of the run without spin–orbit coupling. It leaves out each atom's field on itself, taking an atom to be all the points that lie nearest to it. With touching spheres as the atoms, it would be −0.0062 meV per magnetic atom, in place of −0.0066.", "In its projected form, r²SCAN sees the spin density only along the direction that is being tested, so a tilt of the spins away from that direction has no exchange field.", "The finest k-mesh has 2,744 points. The directions' energies are summed on it by tetrahedra, which have no smearing but converge more slowly with the k-mesh. The density, the spin and orbital moments and the elements' shares have a Gaussian smearing of 0.1 eV. The PAW data and the cutoff, of 528 eV, are the defaults of the DFT code."]}, "run_times": {"this_property": ["r²SCAN single point (8 atoms, 7×7×7 k-mesh, spin-polarised): 11 s on 4 vCPUs (Intel Xeon).", "NumPy and SciPy, dipolar sum over the spin density: 3 s on 4 vCPUs (Intel Xeon).", "r²SCAN single point with force-theorem magnetic anisotropy, continued from the converged state (8 atoms, 7×7×7 k-mesh, 14×14×14 k-mesh for the non-self-consistent bands, spin-polarised): 2.3 min on 4 vCPUs (Intel Xeon).", "Together these used 10 vCPU-minutes."]}}